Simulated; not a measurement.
{"formula": "HfIrGa", "space_group": "Pnma", "property": "optical response and colour of a metal", "method": {"name": "r²SCAN", "program": "dft", "known_error": "In our tests on 21 metals, its reflectance near 633 nm missed the measured one by 4 percentage points in the median, but by 19 to 28 in copper, TiN and AuAl₂, and in an earlier test by 38 in VN."}, "notes": ["The spectrum is that of independent particles, without local fields or spin–orbit coupling. The free electrons' damping isn't calculated, but taken as 0.1 eV. The transitions between bands are smeared by 0.1 eV, and their lifetimes, which would smooth peaks and dips, are left out.", "A reflectance is a flat surface's at normal incidence, and the colour is that of its mirror reflection in daylight. They and ε are means over polarisations. The film is free-standing and has that mean ε, and the sunlight is AM1.5G. The sphere is far smaller than the wavelength, and a value for a range is a mean over photon energy. The dip is the lowest clear local minimum from 390 to 750 nm, and its place is only rough.", "The lowest plasmon is taken as the first energy at which ε₁ rises through zero with an ε₂ under 2, or under 5 if that zero is sharp. The strongest peak of energy loss can lie far higher. Over 8 eV ε₁ often grazes zero, so the plasmon can be many eV wide, and another zero could have counted. Its energy hasn't been tested against measurement."], "structure": {"cell": {"a": 6.378, "b": 4.281, "c": 7.447}, "sites": [["Hf", "4c", 0.015, 0.25, 0.1857], ["Ir", "4c", 0.2502, 0.25, 0.8935], ["Ga", "4c", 0.1531, 0.25, 0.5662]], "relaxed_in": "r²SCAN", "starting_structure": "a calculated one from the Alexandria database"}, "values": {"unscreened_plasma_energy_of_free_electrons_eV": 4.19, "least_unscreened_plasma_energy_over_polarisations_eV": 3.29, "polarisation_of_plasmon_and_onset": "along b", "lowest_plasmon_eV": 19.39, "interband_onset_eV": null, "reflectance_percent": {"450 nm": 50, "550 nm": 45, "633 nm": 49, "650 nm": 50}, "permittivity_at_633_nm": {"ε1": 2.3, "ε2": 16}, "dip_in_reflectance": {"wavelength_nm": 550, "reflectance_percent": 45}, "interband_ε2": {"0.5 eV": 47, "0.75 eV": 41, "1 eV": 38, "1.25 eV": 33, "1.5 eV": 23, "2 eV": 16, "3 eV": 18, "5 eV": 11}, "colour_CIELAB": {"L*": 74, "a*": 4, "b*": -3, "C*": 5}, "sunlight_absorbed_by_an_opaque_piece_percent": 44, "daylight_through_a_10_nm_film_percent": 28, "width_of_hyperbolic_range_eV": 0.0, "absorption_of_a_small_sphere_in_water_um2_per_um3": {"400 to 700 nm": 13, "700 to 1350 nm": 5.5}, "mean_interband_ε2_from_800_to_2500_nm": 36}, "ground_state": {"method": "r²SCAN", "program": "dft", "energy_above_hull_meV_per_atom": 44, "magnetic_order": "none"}, "notes_on_the_results": {"notes": ["The free electrons' plasma energy is 4.19 eV (4.5 along a, 4.6 along b and 3.3 along c). The plasmon is given for light polarised along b, where the crystal conducts best. That polarisation's ε₁ first rises through zero at 2.01 eV, but with an ε₂ of 12 that is too damped to count as a plasmon. The lowest zero that is sharp, or has little loss, is the plasmon at 19.39 eV.", "Up to 8 eV, the mean ε₂ of the transitions between bands has a local peak of 19 at 2.8 eV. For light polarised along b, the ε₂ of the transitions between bands is already over 1 at 0.3 eV, the lowest energy that is looked at, so no onset is given. A clear window, in which it stays under 1 just above the plasmon, is looked for only where the plasmon lies under 5 eV.", "At 633 nm, by axis, ε is −2.4 + 19i along a, −0.69 + 13i along b and 10 + 16i along c. Depending on the polarisation, it reflects 55% along a, 47% along b and 45% along c, a contrast of 10 points.", "The absorption of a small sphere of it in water has no strong, clear peak between 0.5 and 5 eV, but rises to 45 μm² per μm³ by 5 eV. The sphere's plasmon needs ε₁ near −3.5 and a small ε₂.", "From 2.77 eV to 5.14 eV, ε₁ is negative for one polarisation and positive for another, and that is the widest of several such stretches. But to count as hyperbolic it has to be larger in size than ε₂ in both, and no such range is 0.05 eV wide. Within that stretch it comes nearest at 3.04 eV, where ε is −2.6 + 16i along a, 2.7 + 14i along b and 2.0 + 22i along c.", "The remaining notes are on the crystal's structure and ground state.", "The crystal lies 44 meV per atom above another structure of this formula, one built by analogy with a form of HfRhGa, in space group P-62m."]}, "run_times": {"this_property": ["r²SCAN single point with independent-particle optics (12 atoms, 280 k-points, 140-point k-mesh for the optics, 215 bands, k·p interpolation between the k-points): 4.8 min on 4 vCPUs (Intel Xeon)."]}}